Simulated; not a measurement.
{"formula": "Y6NSe3S2", "space_group": "C2/m", "property": "orbital make-up of the electronic states", "method": {"name": "r²SCAN, with Löwdin's projections of the states", "program": "our DFT code", "known_error": "In our tests on 61 crystals, our DFT code and VASP agreed within 0.05 eV on a centre and 1 point on a share nine times in ten, but another choice of orbitals often changes a share by 10 to 60% of itself, and typically moves a centre by 0.1 eV, or by 0.3 for an early metal's d and 0.7 for a metal's p."}, "notes": ["Our DFT code projects the states on free atoms' orbitals, made orthogonal by Löwdin's method, and our own script averages over energy, so counts and shares are approximate.", "A shell's centre is the mean energy of the middle 80% of its filled states, over all its element's atoms, and its marks are the means around their 10% and 90% points. Its count includes its share of the bonds, so a formally empty shell has one too.", "What a shell has below the lowest energy that is counted, as in the 2s bands of N, O and F, is left out, so its count can be short.", "Energies are from the Fermi level, and states are counted down to −12 eV. A shell may have gaps between its marks, so its centre is a mean and needn't be a level. Weight in a distant band can pull a mark far out, and the centre too.", "Densities of states are of both spins, and are converged to about 5%, except beside narrow peaks and in dips. Those at the Fermi level are averaged over about 0.1 eV, so beside a steep edge they take in its tail.", "The rest of the states lies in shells that aren't named, such as most elements' outer s, or in no orbital, as between the atoms. Most metals' empty p shells aren't projected on, so their neighbours' counts and shares take in part of that weight.", "The d shell of Y is wide enough to take in part of the neighbours' states, so its weight in the filled states and at the Fermi level can be too high.", "These states are calculated without spin–orbit coupling, which would split Se 4p."], "values": {"filled_shells": {"Y 4d": {"electrons_per_atom": 1.9, "centre_eV": -3.37, "lower_mark_eV": -6.1, "upper_mark_eV": -0.3}, "N 2p": {"electrons_per_atom": 4.1, "centre_eV": -4.07, "lower_mark_eV": -4.7, "upper_mark_eV": -3.7}, "Se 4p": {"electrons_per_atom": 4.7, "centre_eV": -4.66, "lower_mark_eV": -6.0, "upper_mark_eV": -3.5}, "S 3p": {"electrons_per_atom": 4.6, "centre_eV": -5.67, "lower_mark_eV": -6.5, "upper_mark_eV": -4.4}}, "states_at_the_fermi_level_per_eV_per_atom": 0.31, "mean_states_per_eV_per_atom_in_ranges_from_the_fermi_level": {"−1.5 to 0 eV": 0.26, "−0.3 to 0 eV": 0.32, "0 to 0.3 eV": 0.28, "0 to 1.5 eV": 0.48}, "shares_at_the_fermi_level_percent": {"Y 4d": 84, "Se 4p": 5, "S 3p": 2, "N 2p": 1, "the rest": 7}, "states_at_the_fermi_level_per_eV_per_atom_of_its_element": {"Y 4d": 0.52, "N 2p": 0.047, "Se 4p": 0.064, "S 3p": 0.044}}, "structure": {"cell": {"a": 6.743, "b": 11.66, "c": 6.916, "beta": 108.93}, "sites": [["Y", "4i", 0.2369, 0, 0.7867], ["Y", "8j", 0.2243, 0.1544, 0.2105], ["N", "2a", 0, 0, 0], ["Se", "2d", 0, 0.5, 0.5], ["Se", "4h", 0, 0.1714, 0.5], ["S", "4g", 0, 0.3339, 0]], "relaxed_in": "r²SCAN", "starting_structure": "a calculated one from the Alexandria database"}, "ground_state": {"method": "r²SCAN", "program": "our DFT code", "energy_above_hull_meV_per_atom": 29, "magnetic_order": "none"}, "notes_on_the_results": {"notes": ["Within 1.5 eV of the Fermi level the density of states, per eV and atom and averaged over about 0.1 eV, is highest (0.71) at the upper end of that range. Within 1.5 eV of the Fermi level it is lowest (0.11) at the lower end of that range."]}, "run_times": {"this_property": ["Our DFT code, r²SCAN single point with density of states (12 atoms, 294 k-points, 1,440-point k-mesh for the density of states): 40 s on 16 vCPUs (AMD EPYC)."]}}